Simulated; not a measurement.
{"formula": "NaPbB5O9", "space_group": "P2_1/c", "property": "point defect", "of": {"defect": "Pb vacancy"}, "method": {"name": "HSE06 supercell at one k-point, with the atoms held where r²SCAN left them after a search in PBEsol, and corrected for its size", "program": "VASP 6.6.1, with our DFT code for the band gap and the permittivities, and pydefect 0.10.1 for the correction", "known_error": "This sort of defect wasn't checked systematically, but donors' levels deeper than 0.1 eV were 0.3 eV from measured ones on average, and anion vacancies' 0.5 eV; it binds localised holes less deeply than our study in r²SCAN, by up to 2 eV in the widest gaps."}, "notes": ["Charges from +2 to −2 were calculated, in a supercell of 128 atoms whose images lie 9.4 Å apart. There, at one mean-value k-point, away from Γ, VASP relaxed 39 defect structures with PBEsol, and then, with r²SCAN, the best at each charge that the defect held. A relaxation stops, often at its first step in the second functional, once it is predicted to gain under 4 meV more in the first or 8 meV in the second, and that gain is counted. One that runs out of steps may have up to 50 meV left. The size correction (after Kumagai and Oba) uses a static permittivity of 6.2 to 10.6 by axis.", "Only the nearest neighbours are listed, so longer bonds may be left out.", "In such a compound of Pb, HSE06's gap may be too wide as well as too narrow, and the levels' depths err with it.", "The remaining notes are on the crystal's structure and ground state.", "The gap in r²SCAN is typically 20 to 30% too narrow, by our tests.", "With spin–orbit coupling a gap in r²SCAN is usually too narrow, so it needn't be nearer the real one than the gap without."], "caution": "Some of these results are doubtful; see the notes after them.", "structure": {"cell": {"a": 6.525, "b": 13.067, "c": 8.594, "beta": 104.74}, "sites": [["Na", "4e", 0.0351, 0.0886, 0.3704], ["Pb", "4e", 0.4107, 0.7112, 0.4442], ["B", "4e", 0.0449, 0.1516, 0.8535], ["B", "4e", 0.0806, 0.2455, 0.1178], ["B", "4e", 0.2934, 0.5516, 0.7538], ["B", "4e", 0.3349, 0.1129, 0.7257], ["B", "4e", 0.4105, 0.562, 0.1314], ["O", "4e", 0.0044, 0.6733, 0.4933], ["O", "4e", 0.0107, 0.7436, 0.7556], ["O", "4e", 0.0828, 0.5636, 0.7211], ["O", "4e", 0.2463, 0.1934, 0.6024], ["O", "4e", 0.267, 0.1287, 0.8706], ["O", "4e", 0.2722, 0.0139, 0.6492], ["O", "4e", 0.3334, 0.6526, 0.0731], ["O", "4e", 0.3715, 0.0426, 0.3181], ["O", "4e", 0.4309, 0.6264, 0.7312]], "relaxed_in": "r²SCAN", "starting_structure": "a measured one from the Crystallography Open Database"}, "values": {"host_band_gap_eV": 5.95, "stable_charges": null, "transition_levels": [{"charges": "+1/-1", "above_valence_band_eV": null, "below_conduction_band_eV": null}, {"charges": "-1/-2", "above_valence_band_eV": 1.84, "below_conduction_band_eV": 4.1}]}, "ground_state": {"method": "r²SCAN", "program": "our DFT code", "energy_above_hull_meV_per_atom": 0, "magnetic_order": "none"}, "notes_on_the_results": {"notes": ["VASP then ran HSE06 on three of the defect's structures and on the perfect cell, with the atoms held. Those are the states that were stable in r²SCAN or might become so, and the hybrid hasn't tested any other charge. The valence-band top is the perfect cell's highest level, moved by r²SCAN's step from its k-point to the true top, and the gap of 5.9 eV is HSE06's by our DFT code. These values leave out spin–orbit coupling, which narrows the ground state's gap by 0.43 eV.", "A hybrid can put a charge's structures and spins in another order than r²SCAN does, and tends to favour bonds between anions. So any other one that r²SCAN had relaxed was to be repeated too, if by r²SCAN's differences of energy it would come within 0.2 eV of being stable in HSE06, within 0.5 eV at a charge that HSE06 hadn't yet run, or within 0.8 eV where it has more such bonds than r²SCAN's choice. That added one run, at a charge of −1. For the charge of −1, another structure lies 0.21 eV below the first one that HSE06 ran, and takes its place. Two further states at a charge of +2 and 0 were left out, since r²SCAN holds their carriers only loosely. One of them is probably stable all the same.", "The level (+1/−1) isn't settled: at a charge of 0, a further hole may well be held like the one before it, but this method can't show by how much. The charge of +1 may not be stable at all, since the state at a charge of 0 may lie lower. (−1/−2) lies 1.84 eV above the valence-band top and 4.10 eV below the conduction-band bottom.", "At a charge of −2, its 4 nearest O (at first 2.22 to 2.68 Å away) move by up to 0.4 Å outwards. At a charge of −1, with one unpaired electron and 74% of the atoms' spin on one Pb and two O, one Na atom nearby moves 1.2 Å towards the site, and then has 4 O at 2.24 to 2.39 Å and 1 B at 2.64 Å. At a charge of +1, with one unpaired electron and 78% of the atoms' spin on one O, one O atom nearby moves 2.5 Å, into the empty site, and then has 1 O at 1.35 Å.", "At a charge of +1, HSE06 leaves a force of 0.8 eV/Å, net of any in the perfect cell, on an atom, so that state might gain up to some tenths of an eV by relaxing. With self-interaction taken out, the study in r²SCAN traps a hole 2.86 eV from the valence-band top, at a charge of −1. Methods can differ by half an eV or more on such a carrier, even on one structure.", "At a charge of +2 and 0 at least one starting structure didn't settle, or rearranged the whole cell, and is left out. At a charge of 0 or above, the vacancy's holes can bond the anions around it in many ways. So further starting structures brought those anions together, or moved one towards the empty site. The most promising new structures, if any, were also relaxed in r²SCAN, and count where it finds them clearly lower. A still lower one isn't ruled out.", "The study in r²SCAN has these doubts, which the hybrid hasn't tested. With the Fermi level at the conduction-band bottom, Na on Pb's site and a distant vacancy of Na together cost 0.9 eV less, so there this vacancy may turn into such a pair.", "Separate calculations, on this crystal or similar ones, suggest that, at a charge of 0 or −2, the vacancy may have a lower structure than this search found, in which an atom of another element has left its own site for the empty one. So the values that this is estimated to change most aren't given, and others may be off by some tenths of an eV. The other values and notes are for the structures that were found, which may persist behind a barrier that wasn't calculated.", "The remaining notes are on the crystal's structure and ground state.", "The ground state's band edges weren't searched for again with spin–orbit coupling, so its gap with that may be too wide."]}, "run_times": {"this_property": ["Our DFT code, r²SCAN single point (64 atoms, 20 k-points): 11 s on 16 vCPUs (AMD EPYC).", "Our DFT code, HSE06 single point with band energies (64 atoms, 8 k-points, bands at 1 k-point): 4.0 min on 32 vCPUs (AMD EPYC).", "Our DFT code, r²SCAN single point with band energies (64 atoms, 45 k-points, bands at 4 k-points): 17 s on 16 vCPUs (AMD EPYC).", "Our DFT code, r²SCAN DFPT Γ-point phonons, permittivity and Born charges with their ground state (64 atoms, 20 k-points, further k-points of its own for the field's response): 5.8 min on 16 vCPUs (AMD EPYC).", "pydefect, finite-size charge corrections, 50 runs: 2 to 7 s each on 4 vCPUs, summing to 2.7 min.", "Its runs, timed or not, include those on the perfect crystal, and the semilocal search for the defect's structures."]}}